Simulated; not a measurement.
{"formula": "Rh7Pt2", "space_group": "P-31m", "property": "relaxed structure and formation energy", "method": {"name": "r²SCAN", "program": "dft", "known_error": "On alloys and other crystals with few anions or none in our tests, it missed measured formation enthalpies by 0.05 eV per atom and volumes by 1.5% on average. Its competing phases and elements may have used any of our builds. Put on one zero, their energies agreed within 0.13 meV per atom in nine of ten, but about one magnetic run in fifty ended in another state."}, "notes": ["A learned potential took the relaxation's first steps, and DFT finished it. No distortion of lower symmetry was looked for, except any that an order of spins or orbitals brings, so the crystal may be unstable against one.", "The values with spin–orbit coupling rest on a further run, with no atom moved. All the others leave it out.", "The hull is built from a list of measured and predicted phases of these elements, in the same method. Most of those were relaxed by a learned potential and then loosely by DFT, which in a few left the potential's cell as it was.", "In our tests the cohesive energies of 22 transition metals missed by 0.4 eV per atom on average, and a compound carries its elements' errors in proportion.", "The states at the Fermi level are averaged over about 0.1 eV.", "A label such as Rh1 counts that element's sites, in the structure's order.", "The formation energy is relative to fcc Rh and fcc Pt.", "Our list of phases has no other structure of this formula, so none was compared."], "structure": {"cell": {"a": 4.693, "c": 6.64}, "sites": [["Rh", "1a", 0, 0, 0], ["Rh", "6k", 0.3314, 0, 0.3381], ["Pt", "2c", "1/3", "2/3", 0]], "relaxed_in": "r²SCAN", "before_relaxation": {"source": "a calculated one from the Alexandria database", "space_group": "P-31m", "cell": {"a": 4.734, "c": 6.723}, "sites": [["Rh", "1a", 0, 0, 0], ["Rh", "6k", 0.3319, 0, 0.3374], ["Pt", "2c", "1/3", "2/3", 0]]}}, "values": {"formation_energy_eV_per_atom": -0.013, "energy_above_hull_meV_per_atom": 8, "cohesive_energy_eV_per_atom": 5.51, "band_gap_eV": 0.0, "states_at_fermi_level_per_eV_per_atom": 1.5, "unenhanced_sommerfeld_coefficient_mJ_per_K2_per_mol_of_atoms": 3.54, "density_g_per_cm3": 14.56, "volume_Å3_per_atom": 14.07, "magnetic_order": "none", "formation_energy_with_spin_orbit_eV_per_atom": -0.014, "band_gap_with_spin_orbit_eV": 0.0, "states_at_fermi_level_with_spin_orbit_per_eV_per_atom": 1.5, "dimensions_of_bonding": 3, "is_polar": false, "nearest_neighbours_Å": {"Rh–Rh": 2.65, "Pt–Pt": 2.71, "Rh–Pt": 2.71}, "neighbours": {"Rh1": "6 Pt at 2.71 Å and 6 Rh at 2.73 Å [cuboctahedron]", "Rh2": "10 Rh at 2.65 to 2.73 Å and 2 Pt at 2.74 Å [cuboctahedron]", "Pt": "3 Pt at 2.71 Å and 9 Rh (3 at 2.71 and 6 at 2.74 Å) [cuboctahedron]"}, "lowest_mixture_of_other_formulas": [{"formula": "Rh3Pt", "space_group": "I4/mmm", "share_of_atoms": 0.667, "formation_energy_eV_per_atom": -0.023, "structure_is_from": "the Materials Project"}, {"formula": "Rh5Pt", "space_group": "Cmmm", "share_of_atoms": 0.333, "formation_energy_eV_per_atom": -0.017, "structure_is_from": "Alexandria"}], "energy_above_that_mixture_meV_per_atom": 8}, "notes_on_the_results": {"notes": ["The relaxed crystal is itself among the listed phases, one from Alexandria.", "No lower state came from starting with parallel or opposed spins."]}, "run_times": {"relaxation_and_ground_state": ["The learned potential PET-MAD, first guess at the structure, which DFT may not use (9 atoms): 23 s on 4 vCPUs (Intel Xeon).", "r²SCAN single point, 11 runs (9 atoms): from 8 s (294 k-points, light settings) to 23 s (294 k-points, spin-polarised, light settings) on 4 vCPUs (AMD EPYC), summing to 3.1 min.", "r²SCAN single point, 6 runs (spin-polarised, light settings): from 7 s (18 atoms, 147 k-points) to 27 s (9 atoms, 294 k-points) on 16 vCPUs (AMD EPYC), summing to 83 s.", "r²SCAN relaxation, 2 runs (9 atoms): 9 s (384 k-points, 5 steps) and 9 s (648 k-points, 4 steps) on 16 vCPUs (AMD EPYC).", "r²SCAN single point with band energies (9 atoms, 384 k-points, bands at 185 k-points): 10 s on 16 vCPUs (AMD EPYC).", "r²SCAN single point with density of states (9 atoms, 180 k-points, 1,440-point k-mesh for the density of states): 18 s on 4 vCPUs (AMD EPYC).", "r²SCAN+SOC single point with density of states (9 atoms, 180 k-points, 1,440-point k-mesh for the density of states): 24 s on 16 vCPUs (AMD EPYC).", "Together these used 51 vCPU-minutes."]}}